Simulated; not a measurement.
{"formula": "Ca2SnS4", "space_group": "Pbam", "property": "relaxed structure and formation energy", "method": {"name": "r²SCAN", "program": "dft", "known_error": "On compounds other than oxides and halides in our tests, it missed measured formation enthalpies by 0.06 eV per atom and volumes by 1.6% on average. Its competing phases and elements may have used any of our builds. Put on one zero, their energies agreed within 0.13 meV per atom in nine of ten, but about one magnetic run in fifty ended in another state."}, "notes": ["A learned potential took the relaxation's first steps, and DFT finished it. No distortion of lower symmetry was looked for, except any that an order of spins or orbitals brings, so the crystal may be unstable against one.", "The values with spin–orbit coupling rest on a further run, with no atom moved. All the others leave it out.", "The hull is built from a list of measured and predicted phases of these elements, in the same method. Most of those were relaxed by a learned potential and then loosely by DFT, which in a few left the potential's cell as it was.", "A label such as S1 counts that element's sites, in the structure's order.", "The formation energy is relative to fcc Ca, grey Sn and orthorhombic S₈.", "The relaxed crystal is itself among the listed phases, one from the Materials Project.", "The gap in r²SCAN is typically 20 to 30% too narrow, by our tests."], "values": {"formation_energy_eV_per_atom": -1.597, "energy_above_hull_meV_per_atom": 20, "cohesive_energy_eV_per_atom": 4.35, "band_gap_eV": 1.14, "gap_is_direct": false, "least_direct_gap_eV": 1.21, "density_g_per_cm3": 3.39, "volume_Å3_per_atom": 22.86, "magnetic_order": "none", "formation_energy_with_spin_orbit_eV_per_atom": -1.594, "band_gap_with_spin_orbit_eV": 1.13, "least_direct_gap_with_spin_orbit_eV": 1.21, "dimensions_of_bonding": 3, "is_polar": false, "nearest_neighbours_Å": {"Sn–S": 2.49, "Ca–S": 2.81}, "neighbours": {"Ca": "7 S at 2.81 to 3.19 Å", "Sn": "6 S (2 at 2.49 and 4 at 2.65 Å) [SnS₆ octahedron, angles 84 to 96°]", "S1": "2 Sn at 2.65 Å (96° apart) and 3 Ca (2 at 2.96 and 1 at 3.19 Å)", "S2": "1 Sn at 2.49 Å and 4 Ca (2 at 2.81 and 2 at 2.82 Å)"}, "shortest_distances_of_other_pairs_Å": {"Ca–Ca": 3.84, "Sn–Sn": 3.95}, "lowest_mixture_of_other_formulas": [{"formula": "CaS", "space_group": "Fm-3m", "share_of_atoms": 0.571, "formation_energy_eV_per_atom": -2.461, "structure_is_from": "the Materials Project"}, {"formula": "SnS2", "space_group": "P-3m1", "share_of_atoms": 0.429, "formation_energy_eV_per_atom": -0.492, "structure_is_from": "the Materials Project"}], "energy_above_that_mixture_meV_per_atom": 20}, "measured": ["Measured on Ca2SnS4 (orthorhombic): band gap 2.32 eV.", "Measured on Ca2SnS4 (orthorhombic, Pnma): density 2.9256 g/cm³ (calculated from X-ray cell)."], "structure": {"cell": {"a": 7.079, "b": 11.453, "c": 3.948}, "sites": [["Ca", "4g", 0.0929, 0.3155, 0], ["Sn", "2b", 0, 0, 0.5], ["S", "4g", 0.2353, 0.0509, 0], ["S", "4h", 0.1254, 0.7971, 0.5]], "relaxed_in": "r²SCAN", "before_relaxation": {"source": "a calculated one from the Alexandria database", "space_group": "Pbam", "cell": {"a": 7.12, "b": 11.479, "c": 3.975}, "sites": [["Ca", "4g", 0.0938, 0.315, 0], ["Sn", "2b", 0, 0, 0.5], ["S", "4g", 0.2359, 0.0509, 0], ["S", "4h", 0.126, 0.7955, 0.5]]}}, "notes_on_the_results": {"notes": ["Through its 7 S, Ca shares faces with 2 Ca, edges with 3 Ca and 4 Sn, and corners with 6 Ca and 2 Sn. Through its 6 S, Sn shares edges with 8 Ca and 2 Sn, and corners with 4 Ca.", "Another structure of this formula, one from the Materials Project in space group Pnma, lies 19 meV per atom below the crystal. That structure has a formation energy of −1.616 eV per atom and 26.8 Å³ per atom, and is listed with 28 atoms in its primitive cell. On its own mesh of k-points, that structure's gap is 2.8 eV in r²SCAN.", "No moments survive from a start with parallel spins.", "The band gap is indirect, from Γ to the zone-boundary point k = (0, 0, 0.5). The least direct gap lies at the zone-boundary point k = (0, 0, 0.5). Here k is in the reciprocal axes of the conventional cell."]}, "run_times": {"relaxation_and_ground_state": ["The learned potential PET-MAD, first guess at the structure, which DFT may not use (14 atoms): 17 s on 4 vCPUs (AMD EPYC).", "r²SCAN single point, 3 runs (14 atoms): from 7 s (24 k-points) to 20 s (120 k-points) on 4 vCPUs (AMD EPYC), summing to 46 s.", "r²SCAN relaxation (14 atoms, 30 k-points, 5 steps): 18 s on 4 vCPUs (AMD EPYC).", "r²SCAN single point with band energies (14 atoms, 30 k-points, bands at 71 k-points): 10 s on 16 vCPUs (AMD EPYC).", "r²SCAN single point with band energies (14 atoms, 30 k-points, bands at 24 k-points): 16 s on 4 vCPUs (AMD EPYC).", "r²SCAN+SOC single point with band energies (14 atoms, 24 k-points, bands at 12 k-points): 13 s on 16 vCPUs (AMD EPYC).", "Together these used 13 vCPU-minutes."]}}